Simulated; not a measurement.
{"formula": "NiTeSe4", "space_group": "C2/m", "property": "one free layer's structure and bands, and the energy to peel it off the crystal", "method": {"name": "r²SCAN+rVV10", "program": "dft", "known_error": "In our tests its exfoliation energies lay within the wide scatter of measurements for three crystals and 35% under the one measurement for a fourth, and of gapless layers only graphene has been compared, whose work function it put 0.3 eV too low."}, "notes": ["Energies are for each Å² that the layer has in the crystal.", "The layer's values leave out spin–orbit coupling.", "The shortest contact between the crystal's layers is Se–Se.", "The layer was relaxed with about 14 Å of vacuum between its images, keeping its symmetry, and wasn't tested for distortions or unstable vibrations. Its cell is converged to about 0.3% by its stress, with any steps made between relaxations in fixed cells.", "The space group and the ground state are the bulk crystal's, as are the sizes of the errors in the later notes, though their warnings about the method hold for the layer too.", "The remaining notes are on the crystal's structure and ground state.", "Without a U, r²SCAN+rVV10 can turn an insulating sulfide or selenide with moments into a metal, as r²SCAN did GaV₄S₈ in our tests, though most such metals had no gap in HSE06 either."], "caution": "Some of these results are doubtful; see the notes after them.", "values": {"exfoliation_energy_meV_per_Å2": 23.5, "exfoliation_energy_meV_per_atom": 95, "layer_band_gap_eV": 0.0, "layer_work_function_eV": 5.15, "layer_magnetic_order": "none", "layer_thickness_between_outermost_nuclei_Å": 3.16, "layer_strain_when_freed_percent": {"least": -3.4, "greatest": -0.9}, "layer_spacing_in_the_crystal_Å": 5.63, "shortest_contact_between_layers_Å": 3.44}, "structure": {"free_layer": {"layer_group_in_its_standard_setting": "p2/m11", "cell": {"a": 3.66, "b": 6.322, "gamma": 90.0}, "columns": ["element", "x", "y", "height_Å"], "atoms": [["Ni", 0.0, 0.0, 0.0], ["Te", 0.5, 0.5, 0.0], ["Se", 0.0, 0.2936, -1.579], ["Se", 0.5, 0.8737, -1.407], ["Se", 0.5, 0.1263, 1.407], ["Se", 0.0, 0.7064, 1.579]], "relaxed_in": "r²SCAN+rVV10"}, "bulk_crystal": {"cell": {"a": 11.458, "b": 3.695, "c": 6.542, "beta": 100.43}, "sites": [["Ni", "2a", 0, 0, 0], ["Te", "2d", 0, 0.5, 0.5], ["Se", "4i", 0.1364, 0, 0.3302], ["Se", "4i", 0.3794, 0, 0.0895]], "relaxed_in": "r²SCAN+rVV10", "starting_structure": "a calculated one from the Open Quantum Materials Database"}}, "ground_state": {"method": "r²SCAN+rVV10", "program": "dft", "energy_above_hull_meV_per_atom": 109, "magnetic_order": "ferromagnetic", "kind_of_order_is_decided_in_this_method": false}, "notes_on_the_results": {"notes": ["The layer's bands touch or nearly do, so in this method any gap is under 0.05 eV.", "The crystal's moments died in the free layer, and its values are without them. A run can lose moments even where they would lower its energy, so the layer may still be magnetic.", "The remaining notes are on the crystal's structure and ground state.", "The crystal's relaxation began in space group P-1 with 6 atoms in the primitive cell, and ended within 0.03 Å of the higher symmetry of space group C2/m.", "The magnetic order is undecided, since the lowest states are too close to rank with confidence. DFT often gives a metal weak moments that the real one lacks, so this one's may not be real."]}, "run_times": {"this_property": ["r²SCAN+rVV10 single point, 13 runs (6 atoms, spin-polarised): from 20 s (135 k-points, cell with vacuum) to 94 s (1,620 k-points) on 16 vCPUs (AMD EPYC), summing to 13 min.", "r²SCAN+rVV10 single point (6 atoms, 135 k-points, cell with vacuum): 17 s on 4 vCPUs (AMD EPYC).", "r²SCAN+rVV10 relaxation in a fixed cell, 8 runs (6 atoms, 135 k-points, cell with vacuum): from 11 s (4 steps) to 28 s (spin-polarised, 6 steps) on 16 vCPUs (AMD EPYC), summing to 2.8 min.", "r²SCAN+rVV10 single point with band energies, 3 runs (6 atoms, 135 k-points, cell with vacuum): from 9 s (bands at 15 k-points) to 15 s (bands at 170 k-points) on 16 vCPUs (AMD EPYC), summing to 36 s.", "Together these used 4.5 vCPU-hours."]}}